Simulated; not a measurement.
{"formula": "La3Pd7Ge4", "space_group": "C2/m", "property": "orbital make-up of the electronic states", "method": {"name": "r²SCAN, with Löwdin's projections of the states", "program": "our DFT code", "known_error": "In our tests on 61 crystals, our DFT code and VASP agreed within 0.05 eV on a centre and 1 point on a share nine times in ten, but another choice of orbitals often changes a share by 10 to 60% of itself, and typically moves a centre by 0.1 eV, or by 0.3 for an early metal's d and 0.7 for a metal's p."}, "notes": ["Our DFT code projects the states on free atoms' orbitals, made orthogonal by Löwdin's method, and our own script averages over energy, so counts and shares are approximate.", "A shell's centre is the mean energy of the middle 80% of its filled states, over all its element's atoms, and its marks are the means around their 10% and 90% points. Its count includes its share of the bonds, so a formally empty shell has one too.", "Energies are from the Fermi level, and states are counted down to −12 eV, or −17 for La 5d, Ge 4s and Ge 4p. A shell may have gaps between its marks, so its centre is a mean and needn't be a level. Weight in a distant band can pull a mark far out, and the centre too.", "Densities of states are of both spins, and are converged to about 5%, except beside narrow peaks and in dips. Those at the Fermi level are averaged over about 0.1 eV, so beside a steep edge they take in its tail.", "The rest of the states lies in shells that aren't named, such as most elements' outer s, or in no orbital, as between the atoms. Most metals' empty p shells aren't projected on, so their neighbours' counts and shares take in part of that weight.", "The d shell of La is wide enough to take in part of the neighbours' states, so its weight in the filled states and at the Fermi level can be too high.", "The f shell of La is empty in the free atom, so its count is mixed in from other states, and its weight in the filled states and at the Fermi level depends much on the projection."], "values": {"filled_shells": {"La 5d": {"electrons_per_atom": 2.1, "centre_eV": -2.72, "lower_mark_eV": -7.2, "upper_mark_eV": -0.4}, "La 4f": {"electrons_per_atom": 0.2, "centre_eV": -2.15, "lower_mark_eV": -4.8, "upper_mark_eV": -0.3}, "Pd 4d": {"electrons_per_atom": 9.2, "centre_eV": -3.26, "lower_mark_eV": -4.7, "upper_mark_eV": -1.9}, "Ge 4s": {"electrons_per_atom": 1.4, "centre_eV": -8.89, "lower_mark_eV": -9.7, "upper_mark_eV": -3.5}, "Ge 4p": {"electrons_per_atom": 2.8, "centre_eV": -3.05, "lower_mark_eV": -5.1, "upper_mark_eV": -0.4}}, "states_at_the_fermi_level_per_eV_per_atom": 0.48, "mean_states_per_eV_per_atom_in_ranges_from_the_fermi_level": {"−1.5 to 0 eV": 0.52, "−0.3 to 0 eV": 0.56, "0 to 0.3 eV": 0.54, "0 to 1.5 eV": 0.47}, "shares_at_the_fermi_level_percent": {"Ge 4p": 33, "Pd 4d": 27, "La 5d": 26, "La 4f": 3, "Ge 4s": 2, "the rest": 9}, "states_at_the_fermi_level_per_eV_per_atom_of_its_element": {"La 5d": 0.58, "La 4f": 0.069, "Pd 4d": 0.26, "Ge 4s": 0.034, "Ge 4p": 0.57}}, "structure": {"cell": {"a": 16.246, "b": 4.197, "c": 9.779, "beta": 126.22}, "sites": [["La", "2a", 0, 0, 0], ["La", "4i", 0.3268, 0, 0.3314], ["Pd", "2c", 0, 0, 0.5], ["Pd", "4i", 0.1702, 0, 0.4226], ["Pd", "4i", 0.3053, 0, 0.9662], ["Pd", "4i", 0.4925, 0, 0.727], ["Ge", "4i", 0.11, 0, 0.8277], ["Ge", "4i", 0.3348, 0, 0.7261]], "relaxed_in": "r²SCAN", "starting_structure": "a calculated one from the Alexandria database"}, "ground_state": {"method": "r²SCAN", "program": "our DFT code", "energy_above_hull_meV_per_atom": 34, "magnetic_order": "none"}, "notes_on_the_results": {"notes": ["Within 1.5 eV of the Fermi level the density of states, per eV and atom and averaged over about 0.1 eV, is highest (0.63) at −0.35 eV. Within 1.5 eV of the Fermi level it is lowest (0.31) at +1.05 eV."]}, "run_times": {"this_property": ["Our DFT code, r²SCAN single point with density of states (14 atoms, 9×9×9 k-mesh, 17×17×17 k-mesh for the density of states): 4.0 min on 16 vCPUs (AMD EPYC)."]}}